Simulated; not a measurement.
{"formula": "CaCuAs", "space_group": "P6_3/mmc", "property": "point defect", "of": {"defect": "interstitial H"}, "method": {"name": "DD-RSH-CAM supercell at one k-point, with the atoms held where r²SCAN left them after a search in PBEsol, and corrected for its size", "program": "VASP 6.6.1, with our DFT code for the band gap and the permittivities, and pydefect 0.10.1 for the correction", "known_error": "Hydrogen's levels were 0.13 eV from measured ones on average in eight semiconductors."}, "notes": ["Charges from +1 to −1 were calculated, in a supercell of 48 atoms whose images lie 10.7 Å apart. There, at one mean-value k-point, away from Γ, VASP relaxed eleven defect structures with PBEsol, and then, with r²SCAN, the best at each charge that the defect held. A relaxation stops, often at its first step in the second functional, once it is predicted to gain under 4 meV more in the first or 8 meV in the second, and that gain is counted. One that runs out of steps may have up to 50 meV left. The size correction (after Kumagai and Oba) uses a static permittivity of 20 to 22 by axis.", "A shallow level's depth isn't the hybrid's own, since the model takes its mass and permittivity from the study in r²SCAN."], "caution": "Some of these results are doubtful; see the notes after them.", "structure": {"cell": {"a": 4.158, "c": 7.945}, "sites": [["Ca", "2a", 0, 0, 0], ["Cu", "2c", "1/3", "2/3", 0.25], ["As", "2d", "1/3", "2/3", 0.75]], "relaxed_in": "r²SCAN", "starting_structure": "a calculated one from the Materials Project"}, "values": {"host_band_gap_eV": 0.62, "stable_charges": [0, -1], "transition_levels": [{"charges": "0/-1", "above_valence_band_eV": 0.0, "below_conduction_band_eV": 0.62, "kind": "shallow acceptor"}]}, "ground_state": {"method": "r²SCAN", "program": "our DFT code", "energy_above_hull_meV_per_atom": 0, "magnetic_order": "none"}, "notes_on_the_results": {"notes": ["VASP then ran DD-RSH-CAM on two of the defect's structures and on the perfect cell, with the atoms held. Those are the states that were stable in r²SCAN or might become so, and the hybrid hasn't tested any other charge. The valence-band top is the perfect cell's highest level, moved by r²SCAN's step from its k-point to the true top, and the gap of 0.6 eV is DD-RSH-CAM's by our DFT code. DD-RSH-CAM's share of exact exchange falls from 100% at short range to 8% at long range, which is the inverse of the crystal's electronic permittivity, and is half way between at 0.4 Å. In our tests DD-RSH-CAM gives Cu₂O its measured gap, but makes those of CuCl, CuBr and CuI 0.5 to 0.8 eV too wide.", "As the Fermi level rises through the gap, the defect's charge goes from 0 to −1. (0/−1) is shallow: no deeper state of its hole was found, and a hydrogen-like model with a calculated band mass of 0.2 free-electron masses binds it by under 0.01 eV. No positive state was found to be stable in the gap.", "Counting from the valence-band top, the study from r²SCAN's energies, in HSE06's gap of 0.5 eV, has (0/−1) shallow, under 0.01 eV from the valence-band top by a hydrogen-like model.", "At a charge of −1, it has 1 Cu at 1.61 Å and 3 Ca at 2.27 to 2.32 Å.", "In DD-RSH-CAM some of the charge is in a band at a charge of 0, so that state is left out.", "These further numbers aren't settled. A state at a charge of 0 isn't counted, since some of the charge is in a band. If it is counted, then by DD-RSH-CAM's own states, at 0 and −1, (0/−1) lies 0.40 eV inside the valence band. The energy of so spread a hole depends on the cell. At its one k-point, the perfect crystal's highest filled level lies 0.62 eV below the valence-band top, and the hole gains up to 0.15 eV by exchange with itself.", "Only its likeliest places were calculated, so a lower one may have been missed. With so narrow a gap in r²SCAN the bands are far from parabolic, so the band mass is rough, and so is a shallow level's depth. Only the nearest neighbours are listed, so longer bonds may be left out.", "The remaining notes are on the crystal's structure and ground state.", "In r²SCAN, a gap as narrow as this crystal's is often half the real one, or less."]}, "run_times": {"this_property": ["Our DFT code, r²SCAN DFPT permittivity and Born charges with their ground state (6 atoms, 256 k-points, further k-points of its own for the field's response): 1.9 min on 4 vCPUs (AMD EPYC).", "Our DFT code, RPA@r²SCAN dielectric matrix at one q-point with its ground state (6 atoms, 4 k-points, 1,068 empty bands, 150 eV screening cutoff): 7 s on 16 vCPUs (AMD EPYC).", "Our DFT code, DD-RSH-CAM single point (6 atoms, 196 k-points): 31 s on 16 vCPUs (AMD EPYC).", "Our DFT code, DD-RSH-CAM's screened stand-in single point with band energies, 2 runs (6 atoms, 196 k-points): 42 s (bands at 2 k-points) and 42 s (bands at 1 k-point) on 16 vCPUs (AMD EPYC).", "Our DFT code, r²SCAN single point (6 atoms, 108 k-points): 4 s on 4 vCPUs (AMD EPYC).", "Our DFT code, HSE06 single point with band energies (6 atoms, 196 k-points, bands at 2 k-points): 40 s on 16 vCPUs (AMD EPYC).", "Our DFT code, r²SCAN single point with band energies (6 atoms, 196 k-points, bands at 4 k-points): 6 s on 4 vCPUs (AMD EPYC).", "Our DFT code, r²SCAN DFPT Γ-point phonons, permittivity and Born charges with their ground state (6 atoms, 256 k-points, further k-points of its own for the field's response): 41 s on 16 vCPUs (AMD EPYC).", "pydefect, finite-size charge corrections, 12 runs: 2 to 3 s each on 4 vCPUs, summing to 32 s.", "Its runs, timed or not, include those on the perfect crystal, and the semilocal search for the defect's structures."]}}